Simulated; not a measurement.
{"property": "formation energy and charge levels of a defect in a 2D semiconductor or insulator", "host": "monolayer MoTe₂ (2H)", "formula": "MoTe2", "defect": "Rh on a site of Te", "symbol": "Rh_Te", "series": ["Atoms on a site of Te, in monolayer MoTe₂, with what is put in changing", "Monolayers with Rh on the site of an anion, with the host changing"], "method": "Plane-wave PAW DFT in our DFT code, on a free-standing monolayer that repeats only in its plane, with no symmetry and no vibrations. r²SCAN+rVV10 made 102 rough relaxations in a cell of 36 sites at one k-point, from different sites, remade bonds, random moves and net spins, and from the lowest neutral shapes among 120 relaxations in a learned potential. The search had no starts from the learned potential PET-MAD. In 3,051 other cases its starts gave a neutral form over 0.1 eV (4% of a typical gap) below the other first starts' in 1.0%, and such a form of another defect in 2.4%. That test covered only neutral states. r²SCAN+rVV10 relaxed the lowest few at each charge in the main cell of 108 sites at Γ, and HSE06, which has no dispersion here, relaxed the lowest few of those, and each charge's shape at the next. r²SCAN+rVV10 also tried HSE06's lowest. rev-vdW-DF2 relaxed only r²SCAN+rVV10's lowest, or failing that HSE06's. Each of these three functionals has its own lattice, which is held. Forces were brought under 0.025 eV/Å. The charges from −2 to +2 were tried. The screened hybrid is a single point on HSE06's structure. It is r²SCAN with a share of exact exchange that follows the sheet's calculated screening, from 5% at short range to 100% at long range. Spin–orbit coupling is only in the values that name it, which are single points with any moment along the normal. Each listed charge's lowest state in the main cell was tested by our DFT code's search for lower electronic states. A charged cell is corrected to a lone defect by our own form of the dielectric-slab correction (after Komsa and others, Phys. Rev. X 4, 031044), with r²SCAN+rVV10's static polarisabilities and the far atoms' potentials.", "lab_check_and_known_error": "This kind missed its lab check for levels, sites and ionisation energies, and passed it for the type of doping. The levels were measured by tunnelling in Mo and W dichalcogenides on substrates, while these sheets are free, and are themselves uncertain by 0.1 to 0.35 eV. With spin–orbit shifts added, HSE06's one-electron levels missed 21 measured depths by 0.30 eV on average (14% of the gap, against a mark of 10%), mostly by being shallower, and ordered 87% of clearly different pairs rightly. Its charge transition levels missed 12 by 0.29 eV (15%), the screened hybrid's by 0.27 (14%), and both ordered only 55% rightly. HSE06 had the measured type of doping in 24 of 26 cases, and the site, shape or spin in 10 of 14, some of them measured on thicker crystals, and two hosts' ionisation energies missed by 3% on average. Before doubtful measurements were set aside those were 25 of 29, 10 of 15 and, for three hosts, 6%. No formation energy was checked against a measurement. In r²SCAN+rVV10, and mostly in Mo and W dichalcogenides, a cell about twice as large moved formation energies and levels by 0.02 eV on average (under 1% of the mean energy or gap), though a shallow carrier's can move by 0.2. In that functional VASP repeated 49 formation energies to 0.02 eV on average (0.7% of their mean size), and 99 levels to under 0.01 eV (0.3% of the gap). In 59 cases from across this kind, a search with three times the starts found an HSE06 state that was over 0.1 eV lower (4% of a typical gap) at 10 of 195 charges, by up to 0.85 eV, though at none in a Mo or W dichalcogenide.", "definitions": "A defect counts as named while its guests stay near their sites and no other atom leaves its own by most of a bond. Other defects of the same atoms, such as swaps, weren't searched in full. Charge transition levels are thermodynamic, between the lowest shapes and spins found at each charge, and include the weakly screened energy of charging a sheet in vacuum. Of the band gaps, only the screened hybrid's and G₀W₀'s have that energy too, so a level just beyond another method's edge (a negative depth) can be inside a free sheet's gap. The screened hybrid's depths can be a few tenths of an eV too large, as its gap is mostly wider than G₀W₀'s and lacks spin–orbit coupling. A substrate or a dielectric would narrow the gap, and make donors and acceptors shallower. A carrier spreads over the cell if its mean weight on the outer half of the atoms is over 60% of that on all. A charge that is only such a carrier isn't counted, and a method that doesn't hold a charge has no value for its levels. A defect that is positive at mid-gap acts as a donor, and one that is negative as an acceptor, while a neutral one may still be a deep trap. There two charges are given where a level lies within 0.1 eV, and a neutral defect's spread carrier counts as given up. The screening length is 2π times the in-plane polarisability. One-electron levels are Kohn–Sham eigenvalues above that method's valence band, aligned by the far atoms with no charge correction. They're among the ten bands on either side of the last filled one, less those that spread over the cell. Without spin or spin–orbit coupling each holds two electrons. HSE06's solid reservoirs have r²SCAN+rVV10's cells, which are scaled to its own minimum unless they hold layers, chains or molecules. In a limit that is rich in one of the host's elements, the monolayer sets the other's, and no further compound is considered. A method in which the monolayer is unstable against its elements has no such limits. Heights count from the bent sheet, and nearest atoms are in Å from the defect's middle, with z along the normal. Moments are Hirshfeld's. A small v is a vacancy.", "notes": ["HSE06 suits metals poorly, so its formation energies that rest on metallic Rh are less sure, though the levels don't rest on that. In HSE06, r²SCAN+rVV10 and rev-vdW-DF2 that metal has a cohesion of about 4.4, 5.8 and 6.1 eV an atom.", "Rh_Te(-2) is counted, in r²SCAN+rVV10 and the runs that start from it, with another shape. There: One Rh lies 0.57 Å inwards and 0.53 Å sideways from a site of Te, with 3 Mo at 2.43 (×2) and 2.75 Å and 3 Te at 3.04 (×2) and 3.08 Å.", "Rh_Te(-2) has opposed moments in HSE06, which favours them, so it may be a broken-symmetry stand-in for the true spin state. Its largest moment is 0.7 μB there, and 0.4 in r²SCAN+rVV10.", "In r²SCAN+rVV10 the level to the charge +2 lies well inside the valence band, and isn't listed.", "In HSE06 the charge +1 is stable over less than 0.15 eV, which is within the method's error."], "host_values": {"lattice_constants_Å": {"HSE06": [3.512], "r²SCAN+rVV10": [3.54], "rev-vdW-DF2": [3.538]}, "bonds_in_HSE06_Å": {"Mo–Te": [2.7]}, "band_gap_eV": {"HSE06": 1.57, "screened hybrid": 1.9, "r²SCAN+rVV10": 1.17, "rev-vdW-DF2": 1.11, "r²SCAN+rVV10 with spin–orbit coupling": 1.04, "G₀W₀ from r²SCAN, on HSE06's structure": 1.67}, "valence_band_from_the_vacuum_eV": {"HSE06": -5.22, "screened hybrid": -5.4, "r²SCAN+rVV10": -5.08, "rev-vdW-DF2": -5.08, "r²SCAN+rVV10 with spin–orbit coupling": -4.95}, "static_screening_length_in_r²SCAN+rVV10_Å": 67.6, "carriers_trapped_by_the_perfect_sheet": {"about": "In the same cells and methods, the sheet with no defect was searched for a pair of holes or of electrons that traps itself, from joined atoms and broken bonds, and in HSE06 for a single carrier, from a few distortions. A positive depth means that they are lower trapped than in the band, and a negative one that the state is metastable. No barrier to trapping was calculated, and none of this was checked against a measurement.", "states": [{"carriers": "an electron", "structure_in_HSE06": "No bond is made or broken. The largest moment is 0.78 μB, on Mo.", "transition": "(0/-1)", "below_the_conduction_band_eV": {"HSE06": -0.06, "screened hybrid": 0.02}}, {"carriers": "two electrons", "structure_in_HSE06": "No bond is made or broken. The largest moment is 0.80 μB, on Mo.", "transition": "(0/-2)", "below_the_conduction_band_eV": {"HSE06": -0.33, "screened hybrid": -0.24}}]}, "formation_energy_eV_per_formula_unit": {"HSE06": -1.0, "r²SCAN+rVV10": -0.66, "rev-vdW-DF2": -0.53}}, "formation_energy_when_neutral_eV": {"from fcc Rh and solid Te (P3_121)": {"HSE06": 2.77, "r²SCAN+rVV10": 3.06, "rev-vdW-DF2": 2.9}, "on the two limits": "They are lower bounds, since a guest's own compounds with the host's elements may form first, which can raise them by several eV.", "Mo-rich, with Rh from fcc Rh": {"HSE06": 2.27, "r²SCAN+rVV10": 2.73, "rev-vdW-DF2": 2.63}, "Te-rich, with Rh from fcc Rh": {"HSE06": 2.77, "r²SCAN+rVV10": 3.06, "rev-vdW-DF2": 2.9}}, "charge_with_the_Fermi_level_at_mid_gap": {"HSE06": "0", "screened hybrid": "0", "r²SCAN+rVV10": "0", "rev-vdW-DF2": "0"}, "charges_stable_within_the_gap": {"HSE06": [1, 0, -1], "screened hybrid": [1, 0, -1]}, "charge_transition_levels": [{"transition": "(+1/0)", "from_the_vacuum_eV": {"HSE06": -5.11, "screened hybrid": -5.05, "r²SCAN+rVV10": -5.08, "rev-vdW-DF2": -5.05, "r²SCAN+rVV10 with spin–orbit coupling": -5.05}, "above_the_valence_band_eV": {"HSE06": 0.11, "screened hybrid": 0.35, "r²SCAN+rVV10": 0.0, "rev-vdW-DF2": 0.03, "r²SCAN+rVV10 with spin–orbit coupling": -0.1}, "below_the_conduction_band_eV": {"HSE06": 1.46, "screened hybrid": 1.56, "r²SCAN+rVV10": 1.18, "rev-vdW-DF2": 1.08, "r²SCAN+rVV10 with spin–orbit coupling": 1.14}}, {"transition": "(0/-1)", "from_the_vacuum_eV": {"HSE06": -4.1, "screened hybrid": -4.09, "r²SCAN+rVV10": -4.17, "rev-vdW-DF2": -4.26, "r²SCAN+rVV10 with spin–orbit coupling": -4.15}, "above_the_valence_band_eV": {"HSE06": 1.11, "screened hybrid": 1.31, "r²SCAN+rVV10": 0.91, "rev-vdW-DF2": 0.82, "r²SCAN+rVV10 with spin–orbit coupling": 0.8}, "below_the_conduction_band_eV": {"HSE06": 0.46, "screened hybrid": 0.59, "r²SCAN+rVV10": 0.26, "rev-vdW-DF2": 0.29, "r²SCAN+rVV10 with spin–orbit coupling": 0.24}}, {"transition": "(-1/-2)", "from_the_vacuum_eV": {"HSE06": -3.31, "screened hybrid": -3.27, "r²SCAN+rVV10": -3.33, "rev-vdW-DF2": -3.33, "r²SCAN+rVV10 with spin–orbit coupling": -3.32}, "above_the_valence_band_eV": {"HSE06": 1.9, "screened hybrid": 2.13, "r²SCAN+rVV10": 1.74, "rev-vdW-DF2": 1.75, "r²SCAN+rVV10 with spin–orbit coupling": 1.63}, "below_the_conduction_band_eV": {"HSE06": -0.33, "screened hybrid": -0.22, "r²SCAN+rVV10": -0.57, "rev-vdW-DF2": -0.65, "r²SCAN+rVV10 with spin–orbit coupling": -0.59}, "notes_on_the_results": {"caution": ["In HSE06 and the screened hybrid the perfect sheet's own level for trapped electrons is deeper than this one or within 0.2 eV of it, so in this step the defect holds them little better, if at all. At the charge -2, r²SCAN+rVV10 has another shape or spin than HSE06, and rev-vdW-DF2 starts from that."]}}], "agreement_of_the_methods": "HSE06, r²SCAN+rVV10 and rev-vdW-DF2 agree on the sign of the formation energy from the elements, and span 0.29 eV, or 9% of the largest. HSE06, screened hybrid, r²SCAN+rVV10 and rev-vdW-DF2 agree on its charge at mid-gap. From the vacuum, the 4 functionals' (+1/0) levels span 0.06 eV, or 4% of HSE06's gap. From the vacuum, the 4 functionals' (0/-1) levels span 0.17 eV, or 11% of HSE06's gap. From the vacuum, the 4 functionals' (-1/-2) levels span 0.06 eV, or 4% of HSE06's gap.", "states": [{"charge": 1, "method": "HSE06", "net_spin_μB": 0, "structure": "One Rh lies 0.55 Å inwards and 0.83 Å sideways from a site of Te, with 4 Mo at 2.38 (×2), 2.97 and 3.39 Å and 3 Te at 2.83 (×2) and 3.18 Å.", "Bader_charges_e": ["Rh -0.48"], "one_electron_levels_in_the_gap_eV": {"HSE06": ["0.66: empty, 56% on Mo, 23% on Rh, 21% on Te", "1.22: empty, 58% on Mo, 24% on Te, 18% on Rh", "1.42: empty, 75% on Mo, 21% on Te"], "r²SCAN+rVV10 with spin–orbit coupling": ["0.23 (×2): empty", "0.70 (×2): empty", "0.93 (×2): empty"]}, "charge_correction_eV": 0.64, "nearest_atoms": ["Rh 0.00 0.00 1.18", "Mo 0.89 -1.74 -0.17", "Mo -1.07 1.64 -0.17", "Mo 2.34 1.35 -0.06", "Te -0.95 -2.58 1.80", "Te -2.72 0.48 1.80", "Te 0.67 0.39 -1.91", "Te 4.08 0.37 1.74", "Te 2.36 3.35 1.74", "Mo -2.77 -1.59 0.04", "Te -1.04 3.48 1.77", "Te 2.49 -2.63 1.77", "Te -1.05 -2.63 -1.83", "Te -2.81 0.42 -1.83"], "next_states_found": [{"higher_by_eV": {"HSE06": 0.06}, "net_spin_μB": 2, "structure": "One Rh lies 0.38 Å inwards from a site of Te, with 3 Mo at 2.51 and 2.53 (×2) Å and 1 Te at 3.22 Å."}, {"higher_by_eV": {"HSE06": 0.21}, "net_spin_μB": 0, "structure": "One Rh lies 0.40 Å inwards and 0.09 Å sideways from a site of Te, with 3 Mo at 2.47 and 2.54 (×2) Å and 1 Te at 3.21 Å. Its moments are opposed (a broken-symmetry state), so this isn't a true gap between multiplets."}]}, {"charge": 0, "method": "HSE06", "net_spin_μB": 1, "structure": "One Rh lies 0.55 Å inwards and 0.84 Å sideways from a site of Te, with 4 Mo at 2.38 (×2), 2.98 and 3.35 Å and 3 Te at 2.82 (×2) and 3.17 Å.", "largest_moments_μB": ["Rh 0.52", "Mo 0.34", "Mo 0.07", "Mo 0.07", "Mo 0.07", "Mo 0.07", "Mo -0.06"], "Bader_charges_e": ["Rh -0.47"], "one_electron_levels_in_the_gap_eV": {"HSE06": ["0.13: up, filled, 66% on Mo, 22% on Te, 12% on Rh", "1.31: up, empty, 59% on Mo, 26% on Te, 15% on Rh", "1.16: down, empty, 53% on Mo, 29% on Rh, 18% on Te", "1.38: down, empty, 59% on Mo, 25% on Te, 16% on Rh"], "r²SCAN+rVV10 with spin–orbit coupling": ["0.09: filled", "0.59: empty", "0.78: empty", "0.86: empty"]}, "nearest_atoms": ["Rh 0.00 0.00 1.18", "Mo 1.07 1.64 -0.17", "Mo -0.88 -1.75 -0.17", "Mo -2.34 1.35 -0.06", "Te 0.93 -2.59 1.80", "Te 2.71 0.49 1.80", "Te -0.66 0.38 -1.89", "Te -2.36 3.35 1.74", "Te -4.08 0.37 1.74", "Mo 2.73 -1.58 0.04", "Te 1.04 3.49 1.75", "Te -2.51 -2.65 1.75", "Te 1.03 -2.65 -1.84", "Te 2.81 0.43 -1.84"], "next_states_found": [{"higher_by_eV": {"HSE06": 0.39}, "net_spin_μB": 3, "structure": "One Rh lies 0.45 Å inwards and 0.25 Å sideways from a site of Te, with 3 Mo at 2.50 (×2) and 2.60 Å and 3 Te at 3.14 and 3.26 (×2) Å."}]}, {"charge": -1, "method": "HSE06", "net_spin_μB": 0, "structure": "One Rh lies 0.63 Å inwards and 0.91 Å sideways from a site of Te, with 4 Mo at 2.36 (×2), 3.03 and 3.27 Å and 3 Te at 2.78 (×2) and 3.09 Å.", "Bader_charges_e": ["Rh -0.53"], "one_electron_levels_in_the_gap_eV": {"HSE06": ["0.03: filled, 61% on Mo, 28% on Te, 11% on Rh", "0.56: filled, 54% on Mo, 27% on Rh, 19% on Te", "1.53: empty, 59% on Mo, 27% on Te, 14% on Rh"], "r²SCAN+rVV10 with spin–orbit coupling": ["0.48 (×2): filled", "0.98 (×2): empty"]}, "charge_correction_eV": 0.65, "nearest_atoms": ["Rh 0.00 0.00 1.09", "Mo -0.96 -1.73 -0.19", "Mo 1.03 1.70 -0.19", "Mo -2.42 1.40 -0.08", "Te 0.87 -2.54 1.79", "Te 2.64 0.52 1.79", "Te -0.71 0.41 -1.89", "Mo 2.68 -1.54 0.03", "Te -2.42 3.38 1.73", "Te -4.13 0.41 1.73", "Te 0.97 3.53 1.74", "Te -2.58 -2.60 1.74", "Te 0.98 -2.61 -1.84", "Te 2.75 0.46 -1.84"], "next_states_found": [{"higher_by_eV": {"HSE06": 0.01}, "net_spin_μB": 0, "structure": "One Rh lies 0.31 Å inwards from a site of Te, with 3 Mo at 2.57 Å and 1 Te at 3.29 Å."}, {"higher_by_eV": {"HSE06": 0.12}, "net_spin_μB": 2, "structure": "One Rh lies 0.51 Å inwards and 0.56 Å sideways from a site of Te, with 3 Mo at 2.44 (×2) and 2.78 Å and 3 Te at 3.00 (×2) and 3.12 Å."}]}, {"charge": -2, "method": "HSE06", "net_spin_μB": 1, "structure": "One Rh lies 0.47 Å inwards and 0.29 Å sideways from a site of Te, with 3 Mo at 2.48 (×2) and 2.64 Å and 3 Te at 3.13 and 3.19 (×2) Å.", "largest_moments_μB": ["Mo -0.72", "Mo 0.65", "Mo 0.65", "Rh 0.40", "Mo 0.22", "Mo -0.18", "Mo -0.18"], "Bader_charges_e": ["Rh -0.47"], "one_electron_levels_in_the_gap_eV": {"HSE06": ["0.04: up, filled, 49% on Mo, 28% on Te, 24% on Rh", "0.15: up, filled, 63% on Mo, 24% on Te, 14% on Rh", "0.50: up, filled, 50% on Mo, 30% on Rh, 20% on Te", "0.62: up, filled, 60% on Mo, 23% on Te, 17% on Rh", "0.13: down, filled, 36% on Mo, 34% on Rh, 30% on Te", "0.47: down, filled, 47% on Mo, 29% on Rh, 24% on Te", "0.60: down, filled, 55% on Mo, 26% on Te, 20% on Rh"], "r²SCAN+rVV10 with spin–orbit coupling": ["0.05: filled", "0.10: filled", "0.14: filled", "0.24: filled", "0.54: filled", "0.60: filled", "0.72: filled"]}, "charge_correction_eV": 2.61, "nearest_atoms": ["Rh 0.00 0.00 1.25", "Mo 1.52 1.36 -0.14", "Mo -0.42 -2.00 -0.15", "Mo -1.97 1.14 -0.09", "Te -0.21 0.12 -1.86", "Te 3.15 0.17 1.71", "Te 1.42 -2.82 1.71", "Te -1.92 3.10 1.74", "Te -3.65 0.11 1.74", "Te -2.03 -2.89 1.78", "Te 1.48 3.20 1.78", "Mo 3.31 -1.92 -0.03"], "next_states_found": [{"higher_by_eV": {"HSE06": 0.19}, "net_spin_μB": 3, "structure": "One Rh lies 0.51 Å inwards and 0.31 Å sideways from a site of Te, with 3 Mo at 2.44, 2.52 and 2.67 Å and 3 Te at 3.07 and 3.23 (×2) Å. Its moments are opposed (a broken-symmetry state), so this isn't a true gap between multiplets."}]}], "lowest_neutral_shapes_of_the_search": [{"method": "r²SCAN+rVV10, roughly, in the small cell", "above_the_lowest_eV": 0.0, "net_spin_μB": 1, "structure": "One Rh lies 0.56 Å inwards and 0.85 Å sideways from a site of Te, with 4 Mo at 2.38 (×2), 3.01 and 3.39 Å and 3 Te at 2.84, 2.87 and 3.17 Å."}, {"method": "r²SCAN+rVV10, roughly, in the small cell", "above_the_lowest_eV": 1.39, "net_spin_μB": 1, "structure": "One Te lies 1.24 Å inwards and 0.46 Å sideways from a site of Te, with 1 Rh at 2.56 Å and 3 Mo at 2.72, 2.74 and 3.07 Å. One Mo lies 0.09 Å from the sheet's middle plane, in a hollow, with 2 Mo at 2.66 Å and 7 Te at 2.69 (×2), 2.71 (×2), 2.93, 2.98 and 3.07 Å. One Rh lies 0.58 Å inwards and 1.38 Å sideways from a site of Te, with 3 Mo at 2.48 (×2) and 2.99 Å and 3 Te at 2.56 and 2.64 (×2) Å. A site of Mo is empty, and around it Te–Te is 3.62 (×2), 3.77 and 3.99 Å, against 3.54 and 3.59 Å in the perfect sheet. Of the host's atoms, these have drawn together: Mo–Mo from 3.54 to 3.18 Å (×2)."}], "run_times": ["r²SCAN+rVV10 single point in our DFT code (36 atoms): 14 s on 4 vCPUs (AMD EPYC).", "r²SCAN+rVV10 rough relaxations of the search, up to eight in turn, in our DFT code, 22 runs (36 atoms): 175 to 1,992 s each on 4 vCPUs (AMD EPYC 9755).", "relaxations with a learned potential, and not DFT (36 atoms): 7 s on one shared H100.", "r²SCAN+rVV10 single point in our DFT code, 6 runs (108 atoms): 43 to 251 s each on 16 vCPUs (AMD EPYC, AMD EPYC 9755).", "r²SCAN+rVV10 relaxation in our DFT code, 18 runs (108 atoms): 155 to 1,057 s each on 16 vCPUs (AMD EPYC 9755, Intel Xeon 6975P-C).", "HSE06 single point in our DFT code (108 atoms): 14 s on one H100.", "HSE06 relaxation in our DFT code, 15 runs (108 atoms): 15 to 56 s each on one H100.", "HSE06 search for a lower electronic state in our DFT code, 6 runs (108 atoms): 47 to 167 s each on one H100.", "r²SCAN+rVV10 search for a lower electronic state in our DFT code, 6 runs (108 atoms): 544 to 1,119 s each on 16 vCPUs (AMD EPYC 9755, Intel Xeon 6975P-C).", "screened hybrid single point in our DFT code (108 atoms): 31 s on one H200.", "screened hybrid single point with a search for a lower electronic state in our DFT code, 4 runs (108 atoms): 53 to 173 s each on one H100.", "rev-vdW-DF2 single point in our DFT code (108 atoms): 26 s on 16 vCPUs (AMD EPYC).", "rev-vdW-DF2 relaxation with a search for a lower electronic state in our DFT code, 4 runs (108 atoms): 144 to 517 s each on 16 vCPUs (AMD EPYC 9755).", "r²SCAN+rVV10 spin–orbit single point in our DFT code (108 atoms): 15 s on one H200.", "r²SCAN+rVV10 spin–orbit single point with a search for a lower electronic state in our DFT code, 4 runs (108 atoms): 23 to 64 s each on one H100."]}